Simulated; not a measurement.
{"formula": "Ca2LaTaO6", "space_group": "Pc", "property": "Bader charges", "method": {"name": "r²SCAN, with Bader's analysis of the density", "program": "our DFT code", "known_error": "In our tests on over 100 crystals, our DFT code's and VASP's mean charges of an element differed by 0.01 e in the median, and by about 0.3 e at most, in perchlorates, where our DFT code's match a calculation with all the electrons."}, "notes": ["A Bader charge is not an oxidation state: in a salt it's usually smaller, and in an alloy it also counts how the atoms share the space.", "Our own script averages the atoms' charges, and gives any maximum of the density on a bond between two like atoms of a non-metal or metalloid to those atoms.", "The values leave out spin–orbit coupling.", "The remaining notes are on the crystal's structure and ground state.", "In a wide-gap oxide of Ti, V, Nb, Ta, Mo or W, the gap in r²SCAN is typically 0 to 15% below the measured edge of absorption, by our tests."], "structure": {"cell": {"a": 5.661, "b": 5.901, "c": 9.926, "beta": 124.64}, "sites": [["Ca", "2a", 0, 0.1954, 0], ["Ca", "2a", 0.2287, 0.2478, 0.7458], ["La", "2a", 0.4611, 0.3029, 0.4909], ["Ta", "2a", 0.7268, 0.2476, 0.2435], ["O", "2a", 0.0669, 0.068, 0.2984], ["O", "2a", 0.3899, 0.4278, 0.1931], ["O", "2a", 0.4829, 0.0307, 0.6759], ["O", "2a", 0.6167, 0.2979, 0.0162], ["O", "2a", 0.8459, 0.1951, 0.4742], ["O", "2a", 0.9691, 0.4708, 0.8132]], "relaxed_in": "r²SCAN", "starting_structure": "a calculated one from the Materials Project"}, "values": {"mean_charges_e": {"Ca": 1.59, "La": 2.14, "Ta": 2.99, "O": -1.38}, "mean_basin_volumes_Å3": {"Ca": 11.7, "La": 18.3, "Ta": 8.9, "O": 14.3}}, "ground_state": {"method": "r²SCAN", "program": "our DFT code", "energy_above_hull_meV_per_atom": 0, "magnetic_order": "none"}, "run_times": {"this_property": ["Our DFT code, r²SCAN single point with Bader charges (20 atoms, 150 k-points): 17 s on 16 vCPUs (AMD EPYC)."]}}